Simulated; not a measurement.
{"formula": "FeTe2O5Br", "space_group": "P2_1/c", "property": "sound speeds, the Debye temperature, and rough estimates of the thermal conductivity", "method": {"name": "Christoffel's equation for sound, starting from the crystal as relaxed in r²SCAN", "program": "dft", "run_in": "r²SCAN", "by_quantity": ["Debye temperature, longitudinal speed of sound, transverse speed of sound: r²SCAN, from the elastic constants"], "in_general": "The elastic constants, from strained cells in the ground state's own method, give the speeds and the Debye temperature. Cahill's model gives the conductivity of a glass, and Slack's formula a rough one for the crystal, with no scattering calculated and the anharmonicity guessed from Poisson's ratio. In our test on 51 measured crystals, with r²SCAN's elastic constants, Slack's was typically off by a factor of 2.6, either way. The ground state's own program gives the stresses. Our own scripts fit the elastic constants to them, and apply the published formulas.", "caveats": ["r²SCAN has no long-range dispersion forces, so any speed that rests on contacts between neutral layers, chains or molecules is unsure."]}, "notes": ["r²SCAN has no long-range dispersion forces, so any speed that rests on contacts between neutral layers, chains or molecules is unsure."], "caution": "Some of these results are doubtful; see the notes after them.", "structure": {"cell": {"a": 13.525, "b": 6.624, "c": 14.435, "beta": 108.1}, "sites": [["Fe", "4e", 0.0616, 0.2051, 0.1447], ["Fe", "4e", 0.1167, 0.0029, 0.4751], ["Te", "4e", 0.1087, 0.6886, 0.2123], ["Te", "4e", 0.1937, 0.5172, 0.5193], ["Te", "4e", 0.2779, 0.2143, 0.3587], ["Te", "4e", 0.3608, 0.0319, 0.6362], ["Br", "4e", 0.3806, 0.6331, 0.7759], ["Br", "4e", 0.4328, 0.7212, 0.0407], ["O", "4e", 0.0101, 0.2383, 0.2523], ["O", "4e", 0.0362, 0.5118, 0.1043], ["O", "4e", 0.0877, 0.7037, 0.4495], ["O", "4e", 0.0956, 0.5769, 0.6355], ["O", "4e", 0.1106, 0.2153, 0.0198], ["O", "4e", 0.1864, 0.0195, 0.3798], ["O", "4e", 0.2066, 0.2276, 0.7263], ["O", "4e", 0.2064, 0.0518, 0.8925], ["O", "4e", 0.2273, 0.5873, 0.0903], ["O", "4e", 0.3339, 0.2366, 0.5447]], "relaxed_in": "r²SCAN", "starting_structure": "a measured one from the Crystallography Open Database"}, "values": {"longitudinal_sound_speed_of_a_polycrystal_in_km/s": 3.36, "shear_sound_speed_of_a_polycrystal_in_km/s": 1.86, "Debye_mean_of_the_sound_speeds_in_km/s": 1.98, "highest_sound_speed_in_any_direction_in_km/s": 4.57, "lowest_sound_speed_in_any_direction_in_km/s": 1.18, "acoustic_impedance_of_a_polycrystal_in_MRayl": 17.1, "Debye_temperature_from_the_elastic_constants_in_K": 229, "least_lattice_thermal_conductivity_at_300_K_by_Cahill's_model_in_W/(m_K)": 0.57, "lattice_thermal_conductivity_at_300_K_by_Slack's_formula_in_W/(m_K)": 0.4}, "notes_on_the_results": {"notes": ["Sound, from the elastic constants by the DFT code's r²SCAN: in a polycrystal 3.36 km/s lengthwise and 1.86 in shear, from a bulk modulus of 34.2 GPa, a shear modulus of 17.5 GPa and a density of 5.09 g/cm³. Its acoustic impedance is 17.1 MRayl.", "The three waves' speeds in km/s are 3.18, 1.55 and 1.45 along a; 4.57, 2.39 and 1.45 along b; 3.49, 2.39 and 1.20 along c. Over all directions they range from 1.18 to 4.57.", "Debye temperature: 229 K, from a mean speed of 1.98 km/s, which is over the single crystal's directions and weights the slowest waves most.", "Cahill's model gives 0.57 W/(m K) at 300 K for the conductivity that its lattice would have as a glass, which is roughly the least that it could have.", "Slack's formula gives 0.35 W/(m K) at 300 K, for 72 atoms in the primitive cell and a Grüneisen parameter of 1.66, which is only guessed from Poisson's ratio, 0.28. No scattering of phonons was calculated. That is under the value for a glass, so one of the two estimates has failed here."]}, "run_times": {"this_calculation": ["r²SCAN relaxation in a fixed cell for the elastic constants, 9 runs (144 atoms, 12 k-points, spin-polarised): from 4.1 min (1 step) to 22 min (9 steps) on 16 vCPUs, summing to 2.4 h."]}}